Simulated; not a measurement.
{"formula": "Ni7Si2Sb", "space_group": "I4/mmm", "property": "orbital make-up of the electronic states", "method": {"name": "r²SCAN, with Löwdin's projections of the states", "program": "our DFT code", "known_error": "In our tests on 61 crystals, our DFT code and VASP agreed within 0.05 eV on a centre and 1 point on a share nine times in ten, but another choice of orbitals often changes a share by 10 to 60% of itself, and typically moves a centre by 0.1 eV, or by 0.3 for an early metal's d and 0.7 for a metal's p."}, "notes": ["Our DFT code projects the states on free atoms' orbitals, made orthogonal by Löwdin's method, and our own script averages over energy, so counts and shares are approximate.", "A shell's centre is the mean energy of the middle 80% of its filled states, over all its element's atoms, and its marks are the means around their 10% and 90% points. Its count includes its share of the bonds, so a formally empty shell has one too.", "Energies are from the Fermi level, and states are counted down to −12 eV, or −17 for Si 3p, Sb 5s and Sb 5p. A shell may have gaps between its marks, so its centre is a mean and needn't be a level. Weight in a distant band can pull a mark far out, and the centre too.", "Densities of states are of both spins, and are converged to about 5%, except beside narrow peaks and in dips. Those at the Fermi level are averaged over about 0.1 eV, so beside a steep edge they take in its tail.", "The rest of the states lies in shells that aren't named, such as most elements' outer s, or in no orbital, as between the atoms. Most metals' empty p shells aren't projected on, so their neighbours' counts and shares take in part of that weight.", "These states are calculated without spin–orbit coupling, which would split Sb 5p."], "values": {"filled_shells": {"Ni 3d": {"electrons_per_atom": 8.9, "centre_eV": -2.21, "lower_mark_eV": -4.1, "upper_mark_eV": -1.0}, "Si 3p": {"electrons_per_atom": 3.2, "centre_eV": -4.45, "lower_mark_eV": -6.4, "upper_mark_eV": -1.7}, "Sb 5s": {"electrons_per_atom": 1.6, "centre_eV": -11.09, "lower_mark_eV": -12.7, "upper_mark_eV": -5.6}, "Sb 5p": {"electrons_per_atom": 3.6, "centre_eV": -5.25, "lower_mark_eV": -7.3, "upper_mark_eV": -2.1}}, "states_at_the_fermi_level_per_eV_per_atom": 0.48, "mean_states_per_eV_per_atom_in_ranges_from_the_fermi_level": {"−1.5 to 0 eV": 1.24, "−0.3 to 0 eV": 0.52, "0 to 0.3 eV": 0.42, "0 to 1.5 eV": 0.43}, "shares_at_the_fermi_level_percent": {"Ni 3d": 68, "Si 3p": 11, "Sb 5p": 9, "Sb 5s": 1, "the rest": 12}, "states_at_the_fermi_level_per_eV_per_atom_of_its_element": {"Ni 3d": 0.47, "Si 3p": 0.27, "Sb 5s": 0.043, "Sb 5p": 0.42}}, "structure": {"cell": {"a": 3.697, "c": 17.974}, "sites": [["Ni", "2a", 0, 0, 0], ["Ni", "4d", 0, 0.5, 0.25], ["Ni", "8g", 0, 0.5, 0.1026], ["Si", "4e", 0, 0, 0.1749], ["Sb", "2b", 0, 0, 0.5]], "relaxed_in": "r²SCAN", "starting_structure": "a calculated one from the Alexandria database"}, "ground_state": {"method": "r²SCAN", "program": "our DFT code", "energy_above_hull_meV_per_atom": 102, "magnetic_order": "none"}, "notes_on_the_results": {"notes": ["Within 1.5 eV of the Fermi level the density of states, per eV and atom and averaged over about 0.1 eV, is highest (3.12) at −1.40 eV. It stays above half of that from −2.23 to −1.07 eV, which reaches beyond those 1.5 eV. Within 1.5 eV of the Fermi level it is lowest (0.34) at the upper end of that range."]}, "run_times": {"this_property": ["Our DFT code, r²SCAN single point with density of states (10 atoms, 10×10×10 k-mesh, 18×18×18 k-mesh for the density of states): 44 s on 16 vCPUs (Intel Xeon)."]}}